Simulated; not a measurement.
{"formula": "Ca2InSi", "space_group": "P2_1/m", "property": "electric field gradients and quadrupole couplings", "method": {"name": "r²SCAN", "program": "dft", "known_error": "In our tests on 74 crystals, 83 quadrupole couplings of various elements lay typically 10% from the measured ones, and within 25% four times in five, though small ones can be far off."}, "notes": ["The gradients are for atoms at rest. Vzz is the tensor's principal value of largest size. A coupling is the size of eQVzz/h, for the isotope's tabulated quadrupole moment Q (Stone, IAEA, INDC(NDS)-0833, 2021). A site's number counts its element's sites in the structure's order.", "Spin–orbit coupling is left out, which can move the gradients at and beside In. In our tests it moved some heavy elements' by next to nothing, and Bi's in Bi₂Se₃ by over half."], "caution": "Some of these results are doubtful; see the notes after them.", "structure": {"cell": {"a": 6.112, "b": 4.271, "c": 8.841, "beta": 107.46}, "sites": [["Ca", "2e", 0.1915, 0.25, 0.4199], ["Ca", "2e", 0.7254, 0.25, 0.9387], ["In", "2e", 0.6302, 0.25, 0.2859], ["Si", "2e", 0.1477, 0.25, 0.7871]], "relaxed_in": "r²SCAN", "starting_structure": "a guess, made by putting other elements into a known structure and scaling its cell"}, "values": {"sites": {"Ca1": {"Vzz_1e21_V_per_m2": 0.69, "asymmetry": 0.08, "isotope": "43Ca", "quadrupole_coupling_size_MHz": 0.685, "highest_NQR_line_MHz": 0.147}, "Ca2": {"Vzz_1e21_V_per_m2": 0.98, "asymmetry": 0.58, "isotope": "43Ca", "quadrupole_coupling_size_MHz": 0.967, "highest_NQR_line_MHz": 0.2}, "In": {"Vzz_1e21_V_per_m2": 5.06, "asymmetry": 0.74, "Vzz_axis": "along b", "isotope": "115In", "quadrupole_coupling_size_MHz": 94.4, "highest_NQR_line_MHz": 15.0}, "Si": {"Vzz_1e21_V_per_m2": 0.19, "asymmetry": 0.65}}}, "ground_state": {"method": "r²SCAN", "program": "dft", "energy_above_hull_meV_per_atom": 54, "magnetic_order": "none"}, "notes_on_the_results": {"notes": ["By Löwdin's projections, In's p orbital along the axis of Vzz holds 0.68 electrons, and the two across it 0.93 each on average. These counts move charge from anions to cations, so they compare only between sites with like neighbours, and to about 0.03 electron. In our tests such counts followed large changes of a gradient, but not always those of about 10%.", "At Ca1, Ca2 and Si, a coarser mesh of k-points may change the gradient by up to a quarter, or by 0.04 × 10²¹ V/m² where it is small.", "The remaining notes are on the crystal's structure and ground state.", "Another structure of this formula, one built by analogy with a form of Ca₂GaSi, in space group Amm2, lies 11 meV per atom below the crystal."]}, "run_times": {"this_property": ["r²SCAN single point with electric field gradients, 2 runs (8 atoms): 13 s (864 k-points) and 16 s (1,820 k-points) on 16 vCPUs (AMD EPYC).", "r²SCAN single point (8 atoms, 384 k-points): 9 s on 16 vCPUs (AMD EPYC).", "Together these used 10 vCPU-minutes."]}}